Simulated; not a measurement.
{"formula": "VOF3", "space_group": "Pm", "property": "spin–orbit splittings at the band edges", "method": {"name": "r²SCAN with spin–orbit coupling", "program": "dft", "known_error": "In our tests on 11 semiconductors with no atom heavier than tellurium, r²SCAN's split-off energies were typically 5% under the measured ones (in Carrier and Wei, arXiv:cond-mat/0403409), while its gaps are usually too narrow, and its spin splittings have had only one test against measurement (Sakano et al., arXiv:1205.3005)."}, "notes": ["The bands, and so the gap, were made self-consistent with spin–orbit coupling, with no atom moved.", "Coordinates of k are in the reciprocal axes of the conventional cell.", "The remaining notes are on the crystal's structure and ground state.", "In our tests on thirteen oxides of pentavalent V, the gap in r²SCAN was from 13% narrower than the measured one to 30% wider, and more often wider."], "values": {"r²SCAN_gap_without_the_coupling_eV": 3.24, "r²SCAN_gap_with_the_coupling_eV": 3.24, "valence_top_at": "zone-boundary point k = (0.5, 0, −0.5)", "conduction_bottom_at": "zone-boundary point k = (0.5, 0, −0.5)", "valence_spin_splitting_meV": 0, "valence_spin_splitting_coefficient_α_eV_Å": "under 0.05", "conduction_spin_splitting_meV": 0, "conduction_spin_splitting_coefficient_α_eV_Å": "under 0.05"}, "structure": {"cell": {"a": 5.537, "b": 7.855, "c": 5.546, "beta": 93.13}, "sites": [["V", "1a", 0, 0, 0], ["V", "1a", 0.4913, 0, 0.5563], ["V", "1b", 0.1156, 0.5, 0.4513], ["V", "1b", 0.6146, 0.5, 0.9514], ["O", "1a", 0.2952, 0, 0.7557], ["O", "1a", 0.7923, 0, 0.7869], ["O", "1b", 0.3181, 0.5, 0.2654], ["O", "1b", 0.8131, 0.5, 0.7612], ["F", "1a", 0.3174, 0, 0.2785], ["F", "1a", 0.8322, 0, 0.2562], ["F", "1b", 0.3337, 0.5, 0.7508], ["F", "1b", 0.8385, 0.5, 0.2462], ["F", "2c", 0.0744, 0.2863, 0.5206], ["F", "2c", 0.0866, 0.2126, 0.0146], ["F", "2c", 0.577, 0.2113, 0.5224], ["F", "2c", 0.5777, 0.2865, 0.0241]], "relaxed_in": "r²SCAN+rVV10", "starting_structure": "a calculated one from the Materials Project"}, "ground_state": {"method": "r²SCAN+rVV10", "program": "dft", "energy_above_hull_meV_per_atom": 19, "magnetic_order": "none"}, "notes_on_the_results": {"notes": ["Without the coupling, neither edge is a threefold level that lies clear of the other bands, so no split-off energy is given.", "Spins at the valence edge: the band's two branches lie within 1 meV of each other. Near the zone-boundary point k = (0.5, 0, −0.5) they have no splitting that is linear in k, or one with a coefficient under 0.05 eV Å.", "Spins at the conduction edge: the band's two branches lie within 1 meV of each other. Near the zone-boundary point k = (0.5, 0, −0.5) they have no splitting that is linear in k, or one with a coefficient under 0.05 eV Å.", "The remaining notes are on the crystal's structure and ground state.", "The crystal's relaxation began in space group P1 with 20 atoms in the primitive cell, and ended within 0.03 Å of the higher symmetry of space group Pm.", "The crystal lies 19 meV per atom above another structure of this formula, one from our own calculations in space group P2_1/c."]}, "run_times": {"this_property": ["r²SCAN single point (20 atoms, 36 k-points): 8 s on 4 vCPUs (AMD EPYC).", "r²SCAN single point (20 atoms, 150 k-points): 15 s on 16 vCPUs (Intel Xeon).", "r²SCAN single point with band energies (20 atoms, 36 k-points, bands at 102 k-points): 12 s on 16 vCPUs (AMD EPYC).", "r²SCAN single point with band energies (20 atoms, 36 k-points, bands at 33 k-points): 12 s on 4 vCPUs (AMD EPYC).", "r²SCAN+SOC single point with band energies (20 atoms, 36 k-points, with a search for the band edges over many further k-points): 58 s on 16 vCPUs (Intel Xeon).", "Together these used 24 vCPU-minutes."]}}